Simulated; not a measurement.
{"formula": "Bi3HfNbO9", "space_group": "P2_1", "property": "spontaneous polarisation and its reversal", "method": {"name": "r²SCAN, by the Berry phase along a path from a relaxed non-polar structure, at 0 K", "program": "The DFT code, with our own scripts for that structure, the path, the branch and the barrier", "known_error": "In our tests on 22 ferroelectric phases, the polarisation at 0 K was typically 28% from the one measured at finite temperature and usually too high, by half or more in all five with barriers under 5 meV per atom. At worst it was 6.6 times the measured one in SrBi₂Ta₂O₉ and 3.5 times in Sn₂P₂S₆, or 1.9 and 2.3 times other published values, which we took up only after seeing those misses. No measurement tests the barrier or the field."}, "notes": ["The polarisation is the change from the reference, a non-polar structure halfway to the reversed crystal, on the one branch that the Berry phase follows over 7 points of a path from there to the crystal, which are interpolated and not relaxed. It is the charge that this route carries, and one that moves other atoms, or turns whole molecules, can give another size or the opposite sign.", "The reference was relaxed with its symmetry held, and is given with its own axes, origin and order of sites.", "The shifts of the crystal's sites run from the reference to the crystal, and are measured from the mean of the O atoms.", "The reference is the top of the path. Another route could be easier.", "The ideal field comes from the path's steepest slope of the energy against the polarisation, with the whole crystal turning over at once. Real crystals switch at far lower fields, by moving the walls between domains, if they don't break down first.", "Of three far references that were found, DFT was given only the one that a learned potential, PET-OMat, chose after relaxing each itself. No value here is the potential's.", "References were sought only in the crystal's primitive cell. An antipolar order that needs a larger cell wasn't tried, and could lie far lower, even below the crystal.", "Where a cation has a lone pair, as Pb, Bi and Sn can, r²SCAN can greatly overstate the polar distortion, as it did in PbTiO₃ and Sn₂P₂S₆.", "The values leave out spin–orbit coupling.", "The remaining notes are on the crystal's structure and ground state.", "With spin–orbit coupling a gap in r²SCAN is usually too narrow, so it needn't be nearer the real one than the gap without."], "caution": "Some of these results are doubtful; see the notes after them.", "values": {"spontaneous_polarisation_μC_per_cm2": 54.6, "switching_barrier_upper_bound_meV_per_atom": 30.6, "polar_well_depth_upper_bound_meV_per_atom": 30.6, "ideal_switching_field_upper_bound_MV_per_cm": 9.7, "its_components_along_the_axes_μC_per_cm2": {"b": -54.6}, "quanta_between_branches_μC_per_cm2": {"b": 22.4}, "shifts_along_the_polarisation_Å": {"Bi1": 0.45, "Bi2": 0.37, "Bi3": 0.64, "Hf": 0.04, "Nb": 0.04, "O1": 0.16, "O2": 0.06, "O3": 0.13, "O4": 0.3, "O5": 0.35, "O6": -0.11, "O7": -0.2, "O8": -0.31, "O9": -0.39}, "reference_band_gap_eV": 2.9, "reference_energy_above_the_crystal_meV_per_atom": 30.6, "reference_structure": {"space_group": "P2_1/m", "cell": {"a": 5.578, "b": 5.569, "c": 13.173, "beta": 102.16}, "sites": [["Bi", "2e", 0.0091, 0.25, 0.3968], ["Bi", "2e", 0.5748, 0.25, 0.5941], ["Bi", "2e", 0.7625, 0.25, 0.0034], ["Hf", "2e", 0.3387, 0.25, 0.168], ["Nb", "2e", 0.1635, 0.25, 0.8279], ["O", "2e", 0.307, 0.25, 0.3132], ["O", "2e", 0.3409, 0.25, 0.999], ["O", "2e", 0.9922, 0.25, 0.6924], ["O", "4f", 0.0643, 0.5086, 0.1154], ["O", "4f", 0.2531, 0.0027, 0.4966], ["O", "4f", 0.3891, 0.5014, 0.8225]]}}, "structure": {"cell": {"a": 5.488, "b": 5.557, "c": 13.278, "beta": 101.61}, "sites": [["Bi", "2a", 0.0135, 0, 0.0951], ["Bi", "2a", 0.2584, 0.0148, 0.4967], ["Bi", "2a", 0.4268, 0.9664, 0.8997], ["Hf", "2a", 0.3324, 0.5739, 0.6716], ["Nb", "2a", 0.1615, 0.5738, 0.3249], ["O", "2a", 0.0204, 0.81, 0.6258], ["O", "2a", 0.026, 0.5704, 0.1879], ["O", "2a", 0.0901, 0.2983, 0.6263], ["O", "2a", 0.2282, 0.7738, 0.9984], ["O", "2a", 0.2607, 0.2703, 1.0006], ["O", "2a", 0.3367, 0.6005, 0.8203], ["O", "2a", 0.3361, 0.616, 0.503], ["O", "2a", 0.3509, 0.8874, 0.3324], ["O", "2a", 0.4673, 0.3996, 0.3312]], "relaxed_in": "r²SCAN", "starting_structure": "a guess, made by putting other elements into another crystal's structure, and relaxing or resizing it with learned potentials"}, "ground_state": {"method": "r²SCAN", "program": "dft", "energy_above_hull_meV_per_atom": 2, "magnetic_order": "none"}, "notes_on_the_results": {"notes": ["The path has a gap at every point that was calculated.", "Another reference, in space group C222_1, lies 57.5 meV per atom above the crystal. Its unrelaxed path's barrier is 57.5 meV per atom. It gives the same polarisation.", "The search went on to far references, which take a large shear, or a shift of over 1.2 Å for some atom or 0.56 Å as a root mean square. Their paths' values are printed only for comparison, since a real crystal may well not switch by so long a route.", "A far one, in space group P2_12_12, lies 141 meV per atom above the crystal. Its unrelaxed path's barrier is 161 meV per atom, and it carries 12.7 μC/cm².", "The remaining notes are on the crystal's structure and ground state.", "The ground state's band edges weren't searched for again with spin–orbit coupling, so its gap with that may be too wide.", "Without spin–orbit coupling, a wide gap in r²SCAN of an oxide of Bi is typically within about 10% of the measured edge of absorption."]}, "run_times": {"this_property": ["r²SCAN relaxation, 5 runs (28 atoms): from 13 s (24 k-points, 2 steps) to 25 s (24 k-points, 12 steps) on 16 vCPUs (AMD EPYC), summing to 96 s.", "r²SCAN single point, 2 runs (28 atoms): 14 s (112 k-points) and 52 s (100 k-points) on 16 vCPUs.", "r²SCAN single point with band energies, 5 runs (28 atoms): from 13 s (36 k-points, bands at 14 k-points) to 26 s (24 k-points, bands at 82 k-points) on 16 vCPUs (AMD EPYC), summing to 94 s.", "r²SCAN single point with band energies (28 atoms, 24 k-points, bands at 4 k-points): 37 s on 4 vCPUs (Intel Xeon).", "r²SCAN single point with Berry-phase polarisation, 24 runs (28 atoms): from 8 s (50 k-points) to 31 s (5×5×5 k-mesh) on 16 vCPUs, summing to 7.0 min.", "r²SCAN single point with Berry-phase polarisation (28 atoms, 75 k-points): 86 s on 4 vCPUs (Intel Xeon).", "The learned potential PET-OMat, screening of polarisation-switching paths (28 atoms, 3 paths): 28 s on 4 vCPUs (Intel Xeon).", "Together these used 3.2 vCPU-hours."]}}